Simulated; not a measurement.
{"series": "interstitial O beside site 233 in a stack of orthorhombic Hf₀.₅Zr₀.₅O₂(100) on amorphous SiO₂, and in stacks of the same bonding, by the share of Zr among Hf and Zr", "what_changes": "the share of Zr among Hf and Zr", "about": "These values are gathered from the members' own records, and the series may have further members that aren't given here. A pair of members is compared in the methods that have both. The methods disagree on it if two put it in opposite orders, each by more than any stated margin, and it's otherwise too close to tell if one is within that margin. Signs are counted likewise. A percentage is null where the mean size is within the margin. Agreement between methods doesn't show that they're right.", "quantities": [{"quantity": "the formation energy of charge +1, in eV, with atoms exchanged with their elements and the Fermi level at the valence edge that each member names", "methods_and_checks": ["Plane-wave PAW DFT, with waves that fade out about a cutoff of 510 eV and end at 561, the one k-point (¼, ¼, ¼) and 0.01 eV of Gaussian smearing. The meta-GGA r²SCAN and the screened hybrid HSE06 each relaxed all the atoms, at a fixed lattice. Each cell is a periodic stack of 200 to 350 atoms or so, and a charge's images are corrected for in a model of layered dielectrics. Each charge has the lowest form that a search found near that site with the charge kept at the defect. Where a level lies outside the stack's gap, one of its charges is only metastable, and may lie several eV over a form that gives its carrier to the bands. A layer's band edges are calculated apart, in the same functional on a k-mesh, and lined up by the potential at its inner atoms. They are the bulk material's, and lack a thin layer's confinement, though a monolayer's are those of the lone sheet. A crystal's have r²SCAN's shift from spin–orbit coupling, which nothing else has, and a glass's lie in the tails of its bands. Against 10 measured levels of dangling bonds at Si and SiC under SiO₂, HSE06 was 0.58 eV off on average (28% of the gap). That failed our check, as it did no better between like cases than predicting no change. On Si its +1/0 levels were on average 0.31 eV too low (28%), and its 0/−1 levels 0.13 eV too high (12%). On SiC those of a C adatom over a second-layer C, which may not be the measured centre, were 2.01 eV too high (62%). Against 46 measured levels of main-group defects in bulk crystals, placed in the middle of such stacks' channels, HSE06 gave a value for 43, and was 0.13 eV off on average (7% of the gap). That missed our marks, but beat predicting no change between like cases. Against 24 measured levels of transition metals placed likewise, HSE06 was 0.18 eV off on average (13% of the gap). That passed our check. Against 9 measured levels in insulators, which are less surely assigned, HSE06 gave a value for 7, and was 0.54 eV off on average (8% of the insulator's calculated gap), mostly too low. That missed our marks, but beat predicting no change between like cases. Against 36 measured valence offsets at insulators, HSE06 was 0.73 eV off on average (36% of their size), mostly too low. That missed our marks, but beat predicting no change between like cases. HSE06's isotropic hyperfine couplings were a median of 22% from 9 measured ones. That missed our marks, but beat predicting no change between like cases."], "members": [{"member": "0%: interstitial O, 0.5 Å into the amorphous SiO₂ from interface 1, orthorhombic HfO₂(100) under amorphous SiO₂ (started beside O233), from the valence edge of orthorhombic HfO₂", "HISS": -1.44, "r²SCAN": -0.13}, {"member": "50%: interstitial O, 1.6 Å into the amorphous SiO₂ from interface 1, orthorhombic Hf₀.₅Zr₀.₅O₂(100) under amorphous SiO₂ (started beside O233), from the valence edge of orthorhombic Hf₀.₅Zr₀.₅O₂", "note": "In HSE06's charge 0, −1 and −2 the added atom has pushed one of the stack's own over 2 Å away. The place given is the added atom's, and the trap may lie several Å from it."}]}, {"quantity": "the formation energy of charge 0, in eV, with atoms exchanged with their elements", "methods_and_checks": ["Plane-wave PAW DFT, with waves that fade out about a cutoff of 510 eV and end at 561, the one k-point (¼, ¼, ¼) and 0.01 eV of Gaussian smearing. The meta-GGA r²SCAN and the screened hybrid HSE06 each relaxed all the atoms, at a fixed lattice. Each cell is a periodic stack of 200 to 350 atoms or so, and a charge's images are corrected for in a model of layered dielectrics. Each charge has the lowest form that a search found near that site with the charge kept at the defect. Where a level lies outside the stack's gap, one of its charges is only metastable, and may lie several eV over a form that gives its carrier to the bands. A layer's band edges are calculated apart, in the same functional on a k-mesh, and lined up by the potential at its inner atoms. They are the bulk material's, and lack a thin layer's confinement, though a monolayer's are those of the lone sheet. A crystal's have r²SCAN's shift from spin–orbit coupling, which nothing else has, and a glass's lie in the tails of its bands. Against 10 measured levels of dangling bonds at Si and SiC under SiO₂, HSE06 was 0.58 eV off on average (28% of the gap). That failed our check, as it did no better between like cases than predicting no change. On Si its +1/0 levels were on average 0.31 eV too low (28%), and its 0/−1 levels 0.13 eV too high (12%). On SiC those of a C adatom over a second-layer C, which may not be the measured centre, were 2.01 eV too high (62%). Against 46 measured levels of main-group defects in bulk crystals, placed in the middle of such stacks' channels, HSE06 gave a value for 43, and was 0.13 eV off on average (7% of the gap). That missed our marks, but beat predicting no change between like cases. Against 24 measured levels of transition metals placed likewise, HSE06 was 0.18 eV off on average (13% of the gap). That passed our check. Against 9 measured levels in insulators, which are less surely assigned, HSE06 gave a value for 7, and was 0.54 eV off on average (8% of the insulator's calculated gap), mostly too low. That missed our marks, but beat predicting no change between like cases. Against 36 measured valence offsets at insulators, HSE06 was 0.73 eV off on average (36% of their size), mostly too low. That missed our marks, but beat predicting no change between like cases. HSE06's isotropic hyperfine couplings were a median of 22% from 9 measured ones. That missed our marks, but beat predicting no change between like cases."], "members": [{"member": "0%: interstitial O, 0.5 Å into the amorphous SiO₂ from interface 1, orthorhombic HfO₂(100) under amorphous SiO₂ (started beside O233), from the valence edge of orthorhombic HfO₂"}, {"member": "50%: interstitial O, 0.4 Å into the orthorhombic Hf₀.₅Zr₀.₅O₂ from interface 1, orthorhombic Hf₀.₅Zr₀.₅O₂(100) under amorphous SiO₂ (started beside O233), from the valence edge of orthorhombic Hf₀.₅Zr₀.₅O₂", "note": "In HSE06's charge 0, −1 and −2 the added atom has pushed one of the stack's own over 2 Å away. The place given is the added atom's, and the trap may lie several Å from it.", "r²SCAN": 0.97}]}, {"quantity": "the formation energy of charge −1, in eV, with atoms exchanged with their elements and the Fermi level at the valence edge that each member names", "methods_and_checks": ["Plane-wave PAW DFT, with waves that fade out about a cutoff of 510 eV and end at 561, the one k-point (¼, ¼, ¼) and 0.01 eV of Gaussian smearing. The meta-GGA r²SCAN and the screened hybrid HSE06 each relaxed all the atoms, at a fixed lattice. Each cell is a periodic stack of 200 to 350 atoms or so, and a charge's images are corrected for in a model of layered dielectrics. Each charge has the lowest form that a search found near that site with the charge kept at the defect. Where a level lies outside the stack's gap, one of its charges is only metastable, and may lie several eV over a form that gives its carrier to the bands. A layer's band edges are calculated apart, in the same functional on a k-mesh, and lined up by the potential at its inner atoms. They are the bulk material's, and lack a thin layer's confinement, though a monolayer's are those of the lone sheet. A crystal's have r²SCAN's shift from spin–orbit coupling, which nothing else has, and a glass's lie in the tails of its bands. Against 10 measured levels of dangling bonds at Si and SiC under SiO₂, HSE06 was 0.58 eV off on average (28% of the gap). That failed our check, as it did no better between like cases than predicting no change. On Si its +1/0 levels were on average 0.31 eV too low (28%), and its 0/−1 levels 0.13 eV too high (12%). On SiC those of a C adatom over a second-layer C, which may not be the measured centre, were 2.01 eV too high (62%). Against 46 measured levels of main-group defects in bulk crystals, placed in the middle of such stacks' channels, HSE06 gave a value for 43, and was 0.13 eV off on average (7% of the gap). That missed our marks, but beat predicting no change between like cases. Against 24 measured levels of transition metals placed likewise, HSE06 was 0.18 eV off on average (13% of the gap). That passed our check. Against 9 measured levels in insulators, which are less surely assigned, HSE06 gave a value for 7, and was 0.54 eV off on average (8% of the insulator's calculated gap), mostly too low. That missed our marks, but beat predicting no change between like cases. Against 36 measured valence offsets at insulators, HSE06 was 0.73 eV off on average (36% of their size), mostly too low. That missed our marks, but beat predicting no change between like cases. HSE06's isotropic hyperfine couplings were a median of 22% from 9 measured ones. That missed our marks, but beat predicting no change between like cases."], "members": [{"member": "0%: interstitial O, 0.5 Å into the amorphous SiO₂ from interface 1, orthorhombic HfO₂(100) under amorphous SiO₂ (started beside O233), from the valence edge of orthorhombic HfO₂", "HSE06": 3.75, "HISS": 4.3, "r²SCAN": 2.59}, {"member": "50%: interstitial O, 0.5 Å into the orthorhombic Hf₀.₅Zr₀.₅O₂ from interface 1, orthorhombic Hf₀.₅Zr₀.₅O₂(100) under amorphous SiO₂ (started beside O233), from the valence edge of orthorhombic Hf₀.₅Zr₀.₅O₂", "note": "In HSE06's charge 0, −1 and −2 the added atom has pushed one of the stack's own over 2 Å away. The place given is the added atom's, and the trap may lie several Å from it.", "HSE06": 3.75, "HISS": 4.31, "r²SCAN": 2.63}], "agreement": {"margin": 0.05, "all methods": {"on_each_member's_sign": {"agree": 2, "disagree": 0}, "on_each_pair's_order": {"agree": 0, "disagree": 0, "too_close_to_tell": 1}}, "HISS against HSE06": {"on_each_member's_sign": {"agree": 2, "disagree": 0}, "on_each_pair's_order": {"agree": 0, "disagree": 0, "too_close_to_tell": 1}, "mean_difference": 0.555, "mean_absolute_difference_as_percent_of_the_mean_size": 14.8, "mean_absolute_difference_in_changes_between_members_as_percent_of_their_mean_size": null}, "r²SCAN against HSE06": {"on_each_member's_sign": {"agree": 2, "disagree": 0}, "on_each_pair's_order": {"agree": 0, "disagree": 0, "too_close_to_tell": 1}, "mean_difference": -1.14, "mean_absolute_difference_as_percent_of_the_mean_size": 30.4, "mean_absolute_difference_in_changes_between_members_as_percent_of_their_mean_size": null}}}, {"quantity": "the formation energy of charge −2, in eV, with atoms exchanged with their elements and the Fermi level at the valence edge that each member names", "methods_and_checks": ["Plane-wave PAW DFT, with waves that fade out about a cutoff of 510 eV and end at 561, the one k-point (¼, ¼, ¼) and 0.01 eV of Gaussian smearing. The meta-GGA r²SCAN and the screened hybrid HSE06 each relaxed all the atoms, at a fixed lattice. Each cell is a periodic stack of 200 to 350 atoms or so, and a charge's images are corrected for in a model of layered dielectrics. Each charge has the lowest form that a search found near that site with the charge kept at the defect. Where a level lies outside the stack's gap, one of its charges is only metastable, and may lie several eV over a form that gives its carrier to the bands. A layer's band edges are calculated apart, in the same functional on a k-mesh, and lined up by the potential at its inner atoms. They are the bulk material's, and lack a thin layer's confinement, though a monolayer's are those of the lone sheet. A crystal's have r²SCAN's shift from spin–orbit coupling, which nothing else has, and a glass's lie in the tails of its bands. Against 10 measured levels of dangling bonds at Si and SiC under SiO₂, HSE06 was 0.58 eV off on average (28% of the gap). That failed our check, as it did no better between like cases than predicting no change. On Si its +1/0 levels were on average 0.31 eV too low (28%), and its 0/−1 levels 0.13 eV too high (12%). On SiC those of a C adatom over a second-layer C, which may not be the measured centre, were 2.01 eV too high (62%). Against 46 measured levels of main-group defects in bulk crystals, placed in the middle of such stacks' channels, HSE06 gave a value for 43, and was 0.13 eV off on average (7% of the gap). That missed our marks, but beat predicting no change between like cases. Against 24 measured levels of transition metals placed likewise, HSE06 was 0.18 eV off on average (13% of the gap). That passed our check. Against 9 measured levels in insulators, which are less surely assigned, HSE06 gave a value for 7, and was 0.54 eV off on average (8% of the insulator's calculated gap), mostly too low. That missed our marks, but beat predicting no change between like cases. Against 36 measured valence offsets at insulators, HSE06 was 0.73 eV off on average (36% of their size), mostly too low. That missed our marks, but beat predicting no change between like cases. HSE06's isotropic hyperfine couplings were a median of 22% from 9 measured ones. That missed our marks, but beat predicting no change between like cases."], "members": [{"member": "0%: interstitial O, 0.6 Å into the amorphous SiO₂ from interface 1, orthorhombic HfO₂(100) under amorphous SiO₂ (started beside O233), from the valence edge of orthorhombic HfO₂", "HSE06": 5.29, "HISS": 6.47, "r²SCAN": 3.4}, {"member": "50%: interstitial O, 0.4 Å into the orthorhombic Hf₀.₅Zr₀.₅O₂ from interface 1, orthorhombic Hf₀.₅Zr₀.₅O₂(100) under amorphous SiO₂ (started beside O233), from the valence edge of orthorhombic Hf₀.₅Zr₀.₅O₂", "note": "In HSE06's charge 0, −1 and −2 the added atom has pushed one of the stack's own over 2 Å away. The place given is the added atom's, and the trap may lie several Å from it.", "HSE06": 5.3, "HISS": 6.49, "r²SCAN": 3.47}], "agreement": {"margin": 0.05, "all methods": {"on_each_member's_sign": {"agree": 2, "disagree": 0}, "on_each_pair's_order": {"agree": 0, "disagree": 0, "too_close_to_tell": 1}}, "HISS against HSE06": {"on_each_member's_sign": {"agree": 2, "disagree": 0}, "on_each_pair's_order": {"agree": 0, "disagree": 0, "too_close_to_tell": 1}, "mean_difference": 1.19, "mean_absolute_difference_as_percent_of_the_mean_size": 22.4, "mean_absolute_difference_in_changes_between_members_as_percent_of_their_mean_size": null}, "r²SCAN against HSE06": {"on_each_member's_sign": {"agree": 2, "disagree": 0}, "on_each_pair's_order": {"agree": 0, "disagree": 0, "too_close_to_tell": 1}, "mean_difference": -1.86, "mean_absolute_difference_as_percent_of_the_mean_size": 35.1, "mean_absolute_difference_in_changes_between_members_as_percent_of_their_mean_size": null}}}, {"quantity": "the level +1/0, in eV over the valence edge that each member names", "methods_and_checks": ["Plane-wave PAW DFT, with waves that fade out about a cutoff of 510 eV and end at 561, the one k-point (¼, ¼, ¼) and 0.01 eV of Gaussian smearing. The meta-GGA r²SCAN and the screened hybrid HSE06 each relaxed all the atoms, at a fixed lattice. Each cell is a periodic stack of 200 to 350 atoms or so, and a charge's images are corrected for in a model of layered dielectrics. Each charge has the lowest form that a search found near that site with the charge kept at the defect. Where a level lies outside the stack's gap, one of its charges is only metastable, and may lie several eV over a form that gives its carrier to the bands. A layer's band edges are calculated apart, in the same functional on a k-mesh, and lined up by the potential at its inner atoms. They are the bulk material's, and lack a thin layer's confinement, though a monolayer's are those of the lone sheet. A crystal's have r²SCAN's shift from spin–orbit coupling, which nothing else has, and a glass's lie in the tails of its bands. Against 10 measured levels of dangling bonds at Si and SiC under SiO₂, HSE06 was 0.58 eV off on average (28% of the gap). That failed our check, as it did no better between like cases than predicting no change. On Si its +1/0 levels were on average 0.31 eV too low (28%), and its 0/−1 levels 0.13 eV too high (12%). On SiC those of a C adatom over a second-layer C, which may not be the measured centre, were 2.01 eV too high (62%). Against 46 measured levels of main-group defects in bulk crystals, placed in the middle of such stacks' channels, HSE06 gave a value for 43, and was 0.13 eV off on average (7% of the gap). That missed our marks, but beat predicting no change between like cases. Against 24 measured levels of transition metals placed likewise, HSE06 was 0.18 eV off on average (13% of the gap). That passed our check. Against 9 measured levels in insulators, which are less surely assigned, HSE06 gave a value for 7, and was 0.54 eV off on average (8% of the insulator's calculated gap), mostly too low. That missed our marks, but beat predicting no change between like cases. Against 36 measured valence offsets at insulators, HSE06 was 0.73 eV off on average (36% of their size), mostly too low. That missed our marks, but beat predicting no change between like cases. HSE06's isotropic hyperfine couplings were a median of 22% from 9 measured ones. That missed our marks, but beat predicting no change between like cases."], "members": [{"member": "0%: interstitial O, in charge +1, 0.5 Å into the amorphous SiO₂ from interface 1, orthorhombic HfO₂(100) under amorphous SiO₂; in charge 0, 0.5 Å into the amorphous SiO₂ from interface 1, orthorhombic HfO₂(100) under amorphous SiO₂ (started beside O233), from the valence edge of orthorhombic HfO₂", "note": "In HSE06 these two charges are never the lowest together.", "HSE06": 2.09, "HISS": 2.68, "TASK": 1.37, "r²SCAN": 1.26}, {"member": "50%: interstitial O, in charge +1, 1.6 Å into the amorphous SiO₂ from interface 1, orthorhombic Hf₀.₅Zr₀.₅O₂(100) under amorphous SiO₂; in charge 0, 0.4 Å into the orthorhombic Hf₀.₅Zr₀.₅O₂ from interface 1, orthorhombic Hf₀.₅Zr₀.₅O₂(100) under amorphous SiO₂ (started beside O233), from the valence edge of orthorhombic Hf₀.₅Zr₀.₅O₂", "note": "In HSE06's charge 0, −1 and −2 the added atom has pushed one of the stack's own over 2 Å away. The place given is the added atom's, and the trap may lie several Å from it.", "HSE06": 1.4, "HISS": 1.98, "r²SCAN": 0.45}]}, {"quantity": "the level 0/−1, in eV over the valence edge that each member names", "methods_and_checks": ["Plane-wave PAW DFT, with waves that fade out about a cutoff of 510 eV and end at 561, the one k-point (¼, ¼, ¼) and 0.01 eV of Gaussian smearing. The meta-GGA r²SCAN and the screened hybrid HSE06 each relaxed all the atoms, at a fixed lattice. Each cell is a periodic stack of 200 to 350 atoms or so, and a charge's images are corrected for in a model of layered dielectrics. Each charge has the lowest form that a search found near that site with the charge kept at the defect. Where a level lies outside the stack's gap, one of its charges is only metastable, and may lie several eV over a form that gives its carrier to the bands. A layer's band edges are calculated apart, in the same functional on a k-mesh, and lined up by the potential at its inner atoms. They are the bulk material's, and lack a thin layer's confinement, though a monolayer's are those of the lone sheet. A crystal's have r²SCAN's shift from spin–orbit coupling, which nothing else has, and a glass's lie in the tails of its bands. Against 10 measured levels of dangling bonds at Si and SiC under SiO₂, HSE06 was 0.58 eV off on average (28% of the gap). That failed our check, as it did no better between like cases than predicting no change. On Si its +1/0 levels were on average 0.31 eV too low (28%), and its 0/−1 levels 0.13 eV too high (12%). On SiC those of a C adatom over a second-layer C, which may not be the measured centre, were 2.01 eV too high (62%). Against 46 measured levels of main-group defects in bulk crystals, placed in the middle of such stacks' channels, HSE06 gave a value for 43, and was 0.13 eV off on average (7% of the gap). That missed our marks, but beat predicting no change between like cases. Against 24 measured levels of transition metals placed likewise, HSE06 was 0.18 eV off on average (13% of the gap). That passed our check. Against 9 measured levels in insulators, which are less surely assigned, HSE06 gave a value for 7, and was 0.54 eV off on average (8% of the insulator's calculated gap), mostly too low. That missed our marks, but beat predicting no change between like cases. Against 36 measured valence offsets at insulators, HSE06 was 0.73 eV off on average (36% of their size), mostly too low. That missed our marks, but beat predicting no change between like cases. HSE06's isotropic hyperfine couplings were a median of 22% from 9 measured ones. That missed our marks, but beat predicting no change between like cases."], "members": [{"member": "0%: interstitial O, in charge 0, 0.5 Å into the amorphous SiO₂ from interface 1, orthorhombic HfO₂(100) under amorphous SiO₂; in charge −1, 0.5 Å into the amorphous SiO₂ from interface 1, orthorhombic HfO₂(100) under amorphous SiO₂ (started beside O233), from the valence edge of orthorhombic HfO₂", "note": "In HSE06 these two charges are never the lowest together.", "HSE06": 2.47, "HISS": 3.05, "TASK": 1.74, "r²SCAN": 1.46}, {"member": "50%: interstitial O, in charge 0, 0.4 Å into the orthorhombic Hf₀.₅Zr₀.₅O₂ from interface 1, orthorhombic Hf₀.₅Zr₀.₅O₂(100) under amorphous SiO₂; in charge −1, 0.5 Å into the orthorhombic Hf₀.₅Zr₀.₅O₂ from interface 1, orthorhombic Hf₀.₅Zr₀.₅O₂(100) under amorphous SiO₂ (started beside O233), from the valence edge of orthorhombic Hf₀.₅Zr₀.₅O₂", "note": "In HSE06 these two charges are never the lowest together. In HSE06's charge 0, −1 and −2 the added atom has pushed one of the stack's own over 2 Å away. The place given is the added atom's, and the trap may lie several Å from it.", "HSE06": 2.57, "HISS": 3.14, "TASK": 1.68, "r²SCAN": 1.66}], "agreement": {"margin": 0.05, "HISS against HSE06": {"on_each_member's_sign": {"agree": 2, "disagree": 0}, "on_each_pair's_order": {"agree": 1, "disagree": 0}, "mean_difference": 0.575, "mean_absolute_difference_as_percent_of_the_mean_size": 22.8, "mean_absolute_difference_in_changes_between_members_as_percent_of_their_mean_size": 10.0}, "TASK against HSE06": {"on_each_member's_sign": {"agree": 2, "disagree": 0}, "on_each_pair's_order": {"agree": 0, "disagree": 1}, "mean_absolute_difference_as_percent_of_the_mean_size": 32.1, "mean_absolute_difference_in_changes_between_members_as_percent_of_their_mean_size": 160.0}, "r²SCAN against HSE06": {"on_each_member's_sign": {"agree": 2, "disagree": 0}, "on_each_pair's_order": {"agree": 1, "disagree": 0}, "mean_difference": -0.96, "mean_absolute_difference_as_percent_of_the_mean_size": 38.1, "mean_absolute_difference_in_changes_between_members_as_percent_of_their_mean_size": 100.0}}}, {"quantity": "the level −1/−2, in eV over the valence edge that each member names", "methods_and_checks": ["Plane-wave PAW DFT, with waves that fade out about a cutoff of 510 eV and end at 561, the one k-point (¼, ¼, ¼) and 0.01 eV of Gaussian smearing. The meta-GGA r²SCAN and the screened hybrid HSE06 each relaxed all the atoms, at a fixed lattice. Each cell is a periodic stack of 200 to 350 atoms or so, and a charge's images are corrected for in a model of layered dielectrics. Each charge has the lowest form that a search found near that site with the charge kept at the defect. Where a level lies outside the stack's gap, one of its charges is only metastable, and may lie several eV over a form that gives its carrier to the bands. A layer's band edges are calculated apart, in the same functional on a k-mesh, and lined up by the potential at its inner atoms. They are the bulk material's, and lack a thin layer's confinement, though a monolayer's are those of the lone sheet. A crystal's have r²SCAN's shift from spin–orbit coupling, which nothing else has, and a glass's lie in the tails of its bands. Against 10 measured levels of dangling bonds at Si and SiC under SiO₂, HSE06 was 0.58 eV off on average (28% of the gap). That failed our check, as it did no better between like cases than predicting no change. On Si its +1/0 levels were on average 0.31 eV too low (28%), and its 0/−1 levels 0.13 eV too high (12%). On SiC those of a C adatom over a second-layer C, which may not be the measured centre, were 2.01 eV too high (62%). Against 46 measured levels of main-group defects in bulk crystals, placed in the middle of such stacks' channels, HSE06 gave a value for 43, and was 0.13 eV off on average (7% of the gap). That missed our marks, but beat predicting no change between like cases. Against 24 measured levels of transition metals placed likewise, HSE06 was 0.18 eV off on average (13% of the gap). That passed our check. Against 9 measured levels in insulators, which are less surely assigned, HSE06 gave a value for 7, and was 0.54 eV off on average (8% of the insulator's calculated gap), mostly too low. That missed our marks, but beat predicting no change between like cases. Against 36 measured valence offsets at insulators, HSE06 was 0.73 eV off on average (36% of their size), mostly too low. That missed our marks, but beat predicting no change between like cases. HSE06's isotropic hyperfine couplings were a median of 22% from 9 measured ones. That missed our marks, but beat predicting no change between like cases."], "members": [{"member": "0%: interstitial O, in charge −1, 0.5 Å into the amorphous SiO₂ from interface 1, orthorhombic HfO₂(100) under amorphous SiO₂; in charge −2, 0.6 Å into the amorphous SiO₂ from interface 1, orthorhombic HfO₂(100) under amorphous SiO₂ (started beside O233), from the valence edge of orthorhombic HfO₂", "note": "In HSE06 these two charges are never the lowest together.", "HSE06": 1.54, "HISS": 2.17, "TASK": 0.61}, {"member": "50%: interstitial O, in charge −1, 0.5 Å into the orthorhombic Hf₀.₅Zr₀.₅O₂ from interface 1, orthorhombic Hf₀.₅Zr₀.₅O₂(100) under amorphous SiO₂; in charge −2, 0.4 Å into the orthorhombic Hf₀.₅Zr₀.₅O₂ from interface 1, orthorhombic Hf₀.₅Zr₀.₅O₂(100) under amorphous SiO₂ (started beside O233), from the valence edge of orthorhombic Hf₀.₅Zr₀.₅O₂", "note": "In HSE06 these two charges are never the lowest together. In HSE06's charge 0, −1 and −2 the added atom has pushed one of the stack's own over 2 Å away. The place given is the added atom's, and the trap may lie several Å from it.", "HSE06": 1.55, "HISS": 2.18, "TASK": 0.6, "r²SCAN": 0.84}]}]}